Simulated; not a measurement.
{"material": "amorphous Ca₀.₉B₀.₁O₁.₀₅ on GaN", "family": "amorphous insulators on GaN and silicon carbide", "design": {"channel": "GaN", "host": "Ca", "guest": "B", "share": 0.1, "nitrogen": 0}, "what": "one cell of amorphous Ca₀.₉B₀.₁O₁.₀₅", "formula": "Ca50B6O59", "method": "Quenched from the melt with the learned potential PET-MAD, which also gave the vibrations, and relaxed with its cell in r²SCAN (our DFT code). The gap with vibrations is from one snapshot, so its difference from the gap at rest is noisy. A gap is at Γ. It passes over one filled level for every 20 anions, and up to as many empty ones that are spread over fewer than ten atoms. Our DFT code is version 0.2.0, and VASP is version 6.6.1, in our patched build r10. PET-MAD gives forces in two ways, as the gradient of its energy and by a quicker direct prediction, which needn't agree with it. This cell was quenched with the gradient, and the glasses in the method's own check against measurements with the direct forces. The optical permittivity is from r²SCAN in VASP.", "check_against_measurements": {"summary": "Barriers for holes were compared with 18 photoemission values from three groups, mostly of simple oxides on GaN. A change of insulator within one group's values was 0.63 eV off, against 1.03 eV for predicting no change, but among the metal oxides alone it was hardly better than predicting no change. Barriers for electrons failed the same check (1.6 eV off, no better than no change), and oxynitrides, the interface's own dipole and the other properties are unchecked.", "properties": {"barrier for holes": {"bar": "missed, with an error in a change of 0.63 eV, where 0.5 was allowed and predicting no change gives 1.03", "least_change_taken_as_resolved": "0.65 eV"}}, "failed": {"barrier for electrons": "an error in a change of 1.63 eV, against a bar of 0.50 and 1.60 for predicting no change"}}, "known_limit": "Against 12 measured cases on GaN and SiC, ten of this method's conduction edges were within about 0.8 eV, as often high as low. MgO's was about 3 eV too low, and that of an oxide of Al and Ti 1.5 eV too high. So a change in the barrier for electrons between insulators was no better than predicting none.", "caveats": ["By our own rule, a cell is partly crystallised if its cations' strongest Bragg peak is over half a perfect crystal's. Glassy ones have 0.15 to 0.4 of it, and some lie between.", "The hybrid's gaps of these glasses can miss those of real films by about 2 eV either way. Silica's is 9.9 eV against a measured 8.9 (Afanas'ev and Stesmans, 2000), and MgO's barriers on GaN are 2.3 eV for holes and 0.1 for electrons, against a measured 1.2 and 2.8 (Supardan and colleagues, 2019)."], "quench_ps": 13.8, "partly_crystallised": false, "density_g_cm3": 2.876, "optical_permittivity_zz": 3.204, "gap_ev": {"r2scan": 3.44, "hse06": 4.381, "dielectric_dependent_pbe0": 5.635, "dielectric_dependent_pbe0_with_vibrations": 5.223}, "cations": {"B": {"anions_around": 3.167, "median_bond_angstrom": 1.385}, "Ca": {"anions_around": 5.3, "median_bond_angstrom": 2.347}}, "largest_force_left_ev_angstrom": 0.036, "structure_from_learned_potential": {"lattice_angstrom": [[12.056, 0.0, 0.0], [0.0, 12.056, 0.0], [0.0, 0.0, 12.056]], "sites_fractional": [["O", 0.4998, 0.5343, 0.2012], ["O", 0.9561, 0.3843, 0.0551], ["Ca", 0.2885, 0.7103, 0.0233], ["O", 0.1892, 0.3076, 0.1812], ["Ca", 0.5306, 0.6395, 0.7641], ["Ca", 0.4388, 0.0056, 0.847], ["Ca", 0.9609, 0.0618, 0.0849], ["Ca", 0.5227, 0.8035, 0.9987], ["O", 0.1852, 0.2885, 0.4632], ["Ca", 0.1041, 0.6336, 0.2558], ["O", 0.3468, 0.8766, 0.9509], ["Ca", 0.2327, 0.1753, 0.3057], ["Ca", 0.8623, 0.5306, 0.1409], ["O", 0.3962, 0.3539, 0.0202], ["Ca", 0.3885, 0.6639, 0.2908], ["Ca", 0.6311, 0.9819, 0.6901], ["B", 0.744, 0.6658, 0.9955], ["O", 0.3274, 0.0567, 0.1864], ["O", 0.1883, 0.8322, 0.6039], ["Ca", 0.4516, 0.1835, 0.0951], ["O", 0.5816, 0.6922, 0.4293], ["Ca", 0.1092, 0.5102, 0.0211], ["Ca", 0.2235, 0.2734, 0.0046], ["Ca", 0.5031, 0.5041, 0.007], ["Ca", 0.7246, 0.4787, 0.8827], ["O", 0.8276, 0.9666, 0.7224], ["Ca", 0.2015, 0.122, 0.784], ["Ca", 0.6122, 0.3927, 0.216], ["O", 0.3984, 0.1766, 0.4166], ["O", 0.1543, 0.3933, 0.871], ["O", 0.4539, 0.2846, 0.2613], ["O", 0.7582, 0.125, 0.6261], ["O", 0.8639, 0.1474, 0.9485], ["Ca", 0.6277, 0.6683, 0.2456], ["O", 0.6343, 0.7852, 0.6745], ["O", 0.3844, 0.6931, 0.6703], ["O", 0.104, 0.1247, 0.9622], ["O", 0.0829, 0.0598, 0.3448], ["O", 0.0333, 0.2001, 0.7196], ["Ca", 0.738, 0.7235, 0.5349], ["Ca", 0.6897, 0.0953, 0.907], ["Ca", 0.6391, 0.3121, 0.6961], ["Ca", 0.4314, 0.2823, 0.8378], ["Ca", 0.1486, 0.3485, 0.6786], ["O", 0.9006, 0.2686, 0.4129], ["O", 0.6353, 0.1705, 0.0656], ["Ca", 0.18, 0.9048, 0.4175], ["O", 0.6477, 0.6694, 0.9322], ["Ca", 0.9119, 0.8066, 0.1389], ["O", 0.9891, 0.4237, 0.5799], ["Ca", 0.9823, 0.2889, 0.8859], ["Ca", 0.0694, 0.1508, 0.5081], ["Ca", 0.2424, 0.0072, 0.0321], ["O", 0.7503, 0.7017, 0.1033], ["O", 0.7593, 0.5442, 0.5661], ["O", 0.6948, 0.4391, 0.0569], ["O", 0.2393, 0.4943, 0.6211], ["O", 0.1711, 0.66, 0.887], ["Ca", 0.7568, 0.8028, 0.8124], ["B", 0.8382, 0.0415, 0.6334], ["O", 0.529, 0.9939, 0.5422], ["Ca", 0.1264, 0.4636, 0.4543], ["O", 0.0241, 0.8046, 0.3127], ["Ca", 0.8908, 0.2731, 0.6252], ["O", 0.5539, 0.4409, 0.8087], ["O", 0.3009, 0.5265, 0.39], ["O", 0.3429, 0.1353, 0.9335], ["O", 0.1198, 0.9509, 0.7451], ["Ca", 0.0146, 0.322, 0.2294], ["O", 0.3392, 0.8165, 0.3961], ["O", 0.0082, 0.6502, 0.0966], ["O", 0.8219, 0.3692, 0.7722], ["Ca", 0.4766, 0.8091, 0.5429], ["Ca", 0.4349, 0.9392, 0.2838], ["O", 0.7755, 0.1173, 0.3775], ["O", 0.3168, 0.2476, 0.6895], ["B", 0.2033, 0.9434, 0.6519], ["O", 0.8447, 0.2213, 0.2265], ["O", 0.3164, 0.9641, 0.7095], ["O", 0.9685, 0.8981, 0.9835], ["Ca", 0.2813, 0.5372, 0.799], ["Ca", 0.3732, 0.0965, 0.5839], ["B", 0.4638, 0.1909, 0.3255], ["Ca", 0.7907, 0.281, 0.0574], ["B", 0.9976, 0.7522, 0.4129], ["Ca", 0.9151, 0.9728, 0.3688], ["Ca", 0.2586, 0.6597, 0.536], ["O", 0.5426, 0.1109, 0.2988], ["O", 0.9975, 0.4887, 0.297], ["O", 0.4909, 0.7944, 0.1809], ["Ca", 0.2745, 0.7951, 0.7847], ["Ca", 0.9769, 0.0275, 0.8421], ["O", 0.8477, 0.965, 0.1984], ["O", 0.4147, 0.6393, 0.9135], ["Ca", 0.7029, 0.073, 0.2076], ["O", 0.0697, 0.6745, 0.4537], ["O", 0.1946, 0.0281, 0.5661], ["Ca", 0.3303, 0.4311, 0.2138], ["Ca", 0.9935, 0.8476, 0.6354], ["O", 0.6124, 0.9272, 0.8832], ["B", 0.8403, 0.2035, 0.342], ["Ca", 0.3556, 0.3586, 0.5177], ["O", 0.5664, 0.3301, 0.5268], ["O", 0.9109, 0.7228, 0.7375], ["Ca", 0.8987, 0.5396, 0.6877], ["Ca", 0.6097, 0.5058, 0.4644], ["O", 0.5591, 0.1521, 0.7778], ["O", 0.7261, 0.5042, 0.3096], ["Ca", 0.8679, 0.4632, 0.4262], ["Ca", 0.0002, 0.7266, 0.9097], ["Ca", 0.6197, 0.1455, 0.4785], ["O", 0.9229, 0.0281, 0.5604], ["O", 0.2473, 0.5881, 0.1495], ["O", 0.906, 0.7929, 0.4688], ["O", 0.8353, 0.6246, 0.9413]]}, "structure_after_r2scan": {"lattice_angstrom": [[12.147, -0.1, -0.218], [-0.1, 11.934, 0.079], [-0.218, 0.079, 12.005]], "sites_fractional": [["O", 0.5026, 0.5336, 0.2024], ["O", 0.9528, 0.383, 0.0573], ["Ca", 0.2938, 0.7085, 0.0255], ["O", 0.1839, 0.3205, 0.173], ["Ca", 0.5273, 0.6395, 0.7657], ["Ca", 0.4409, 0.0065, 0.8465], ["Ca", 0.9684, 0.0585, 0.0837], ["Ca", 0.5253, 0.803, 0.0007], ["O", 0.1831, 0.2917, 0.4534], ["Ca", 0.1074, 0.6385, 0.2581], ["O", 0.3512, 0.8756, 0.9507], ["Ca", 0.2306, 0.1805, 0.2994], ["Ca", 0.8632, 0.5287, 0.1437], ["O", 0.3994, 0.3545, 0.0158], ["Ca", 0.3941, 0.6643, 0.2967], ["Ca", 0.6332, 0.9783, 0.6908], ["B", 0.7396, 0.6681, 0.0002], ["O", 0.3209, 0.06, 0.1825], ["O", 0.1838, 0.8348, 0.6005], ["Ca", 0.4532, 0.1827, 0.0938], ["O", 0.5811, 0.6884, 0.43], ["Ca", 0.1099, 0.5012, 0.0376], ["Ca", 0.2277, 0.2715, 0.0029], ["Ca", 0.5098, 0.5046, 0.0071], ["Ca", 0.7284, 0.483, 0.8813], ["O", 0.8306, 0.9613, 0.7194], ["Ca", 0.2028, 0.122, 0.7809], ["Ca", 0.6167, 0.3892, 0.2157], ["O", 0.3946, 0.1667, 0.4095], ["O", 0.1506, 0.3945, 0.8757], ["O", 0.4511, 0.2851, 0.2599], ["O", 0.7592, 0.1211, 0.6231], ["O", 0.8656, 0.1451, 0.95], ["Ca", 0.6298, 0.6687, 0.2481], ["O", 0.6374, 0.7796, 0.6743], ["O", 0.3863, 0.7028, 0.6688], ["O", 0.1064, 0.1241, 0.9595], ["O", 0.0757, 0.0703, 0.3351], ["O", 0.0317, 0.1994, 0.72], ["Ca", 0.7411, 0.7181, 0.5401], ["Ca", 0.6915, 0.0919, 0.9072], ["Ca", 0.6407, 0.3134, 0.6959], ["Ca", 0.4362, 0.2827, 0.8363], ["Ca", 0.146, 0.351, 0.6835], ["O", 0.8969, 0.268, 0.4196], ["O", 0.6327, 0.1669, 0.0597], ["Ca", 0.1798, 0.9103, 0.4158], ["O", 0.6418, 0.666, 0.9374], ["Ca", 0.9113, 0.8064, 0.1372], ["O", 0.9929, 0.4224, 0.5815], ["Ca", 0.9819, 0.2881, 0.8888], ["Ca", 0.066, 0.1559, 0.5044], ["Ca", 0.2432, 0.0037, 0.0248], ["O", 0.7493, 0.7018, 0.1087], ["O", 0.7625, 0.5356, 0.5658], ["O", 0.6966, 0.4396, 0.0561], ["O", 0.2394, 0.4965, 0.6258], ["O", 0.1719, 0.6615, 0.8896], ["Ca", 0.7621, 0.7983, 0.815], ["B", 0.8386, 0.0378, 0.6296], ["O", 0.5264, 0.9931, 0.5425], ["Ca", 0.1261, 0.4668, 0.4554], ["O", 0.026, 0.8089, 0.3151], ["Ca", 0.8883, 0.2721, 0.6266], ["O", 0.5584, 0.4422, 0.8057], ["O", 0.3072, 0.5255, 0.3973], ["O", 0.3449, 0.1344, 0.9303], ["O", 0.1189, 0.9514, 0.7427], ["Ca", 0.0128, 0.3179, 0.235], ["O", 0.3349, 0.816, 0.3941], ["O", 0.0098, 0.6495, 0.0986], ["O", 0.8253, 0.3699, 0.776], ["Ca", 0.482, 0.8066, 0.5404], ["Ca", 0.4303, 0.9423, 0.2836], ["O", 0.7726, 0.1134, 0.3773], ["O", 0.3151, 0.2511, 0.6891], ["B", 0.2006, 0.946, 0.6503], ["O", 0.8273, 0.2363, 0.2328], ["O", 0.3138, 0.9676, 0.7101], ["O", 0.9728, 0.8964, 0.9829], ["Ca", 0.2757, 0.5344, 0.8102], ["Ca", 0.3743, 0.0989, 0.5839], ["B", 0.4604, 0.1882, 0.3218], ["Ca", 0.7896, 0.28, 0.0547], ["B", 0.9974, 0.7497, 0.4124], ["Ca", 0.9135, 0.9732, 0.3659], ["Ca", 0.2588, 0.6639, 0.5376], ["O", 0.5403, 0.1115, 0.2937], ["O", 0.9988, 0.488, 0.296], ["O", 0.4939, 0.7991, 0.1847], ["Ca", 0.2763, 0.7948, 0.7838], ["Ca", 0.9792, 0.0285, 0.8391], ["O", 0.847, 0.9675, 0.1923], ["O", 0.4126, 0.637, 0.9137], ["Ca", 0.7004, 0.0704, 0.2058], ["O", 0.0676, 0.6691, 0.4529], ["O", 0.1921, 0.0333, 0.5641], ["Ca", 0.3335, 0.4342, 0.2176], ["Ca", 0.9921, 0.8468, 0.6349], ["O", 0.6139, 0.9232, 0.8811], ["B", 0.832, 0.2066, 0.3462], ["Ca", 0.3506, 0.3657, 0.5212], ["O", 0.5648, 0.3253, 0.5257], ["O", 0.9097, 0.7187, 0.736], ["Ca", 0.904, 0.5357, 0.6881], ["Ca", 0.6109, 0.5004, 0.4611], ["O", 0.5605, 0.1518, 0.7752], ["O", 0.7274, 0.5047, 0.3107], ["Ca", 0.8712, 0.4654, 0.4258], ["Ca", 0.0036, 0.7234, 0.9134], ["Ca", 0.6186, 0.1436, 0.4763], ["O", 0.921, 0.0257, 0.557], ["O", 0.2494, 0.5933, 0.1584], ["O", 0.9049, 0.7857, 0.4645], ["O", 0.8302, 0.638, 0.9429]]}, "run_times": ["r²SCAN and HSE06 on the channel's crystal in our DFT code (4 atoms): 11 s on 16 vCPUs (Intel Xeon).", "melt and quench of the insulator on the channel with PET-MAD, 10 runs (298 atoms): 792 to 4,414 s each on 16 vCPUs (AMD EPYC, Intel Xeon).", "r²SCAN relaxation of the stack in our DFT code, 10 runs (388 atoms): 609 to 1,426 s each on 16 vCPUs (AMD EPYC, Intel Xeon).", "melt, quench and vibrations of the glass with PET-MAD, on its energy's gradient, 6 runs (115 atoms): 1,707 to 3,964 s each on 4 vCPUs (AMD EPYC, Intel Xeon).", "r²SCAN relaxation of the glass in our DFT code, 6 runs (115 atoms): 150 to 309 s each on 16 vCPUs (AMD EPYC).", "levels of the glass in our DFT code, once with HSE06 and twice with dielectric-dependent PBE0, 6 runs (115 atoms): 280 to 921 s each on 16 vCPUs (AMD EPYC, Intel Xeon)."]}